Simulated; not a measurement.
{"series": "Selective deposition: MoOCl₄ [tetrachlorooxomolybdenum] on each surface", "what_changes": "the surface", "about": "These values are gathered from the members' own records, and the series may have further members that aren't given here. A pair of members is compared in the methods that have both. The methods disagree on it if two put it in opposite orders, each by more than any stated margin, and it's otherwise too close to tell if one is within that margin. Signs are counted likewise. A percentage is null where the mean size is within the margin. Agreement between methods doesn't show that they're right.", "quantities": [{"quantity": "the whole molecule's adsorption energy, in eV", "methods_and_checks": ["Plane-wave PAW DFT on slabs in the DFT code. Learned potentials proposed the structures, r²SCAN+rVV10 converged them, and any other method is a single point on those. Energies have no zero-point terms. The fastest of the searched reactions is taken for each member, by transition-state theory at 250 °C and 10 Pa, so its sort can change along the series. No rate can exceed the gas's collisions with a site. A star marks what is bound to the surface, and an amorphous face is one small patch, whose sites may not be typical. A product can fall back until its by-product leaves, or until a further step uses it up, which is assumed to take a second. An H atom that splits off an arriving molecule on a metal is assumed not to return. This method's transition states missed our check against measurements: r²SCAN+rVV10 put 18 of 19, mostly of small molecules on silicon and metals, lower against the gas than experiments do, and was off by 0.38 eV on average (76% of their mean size, or 3.7 decades in a rate at 250 °C), and rev-vdW-DF2 by 0.30 eV (59%). A second check judged r²SCAN+rVV10's mean errors by pass marks that we fixed beforehand. Its measurements are mostly of small molecules, and its desorptions mostly of weakly bound ones, near 200 K. The 55 free-energy barriers to desorption from metals were 22% off, mostly too high, which passes, but is no better than guessing one value for all (rev-vdW-DF2 was 30% off, mostly too low, and misses). Without Au and Ag r²SCAN+rVV10's error is 32%, which would miss. The 31 on bare oxides and graphite were 18% off, which passes (rev-vdW-DF2 was 29% off, and misses). The 20 prefactors of desorption were 1.5 decades off, mostly too high, which only just passes, but is no better than guessing one value for all. The 16 free-energy barriers to a first reaction on metals were 26% off, mostly too low, which misses (rev-vdW-DF2 was 26% off, mostly too low, and misses). The 14 free-energy barriers to a layer's decomposition on metals were 51% off, mostly too high, which misses, and is no better than guessing one value for all (rev-vdW-DF2 was 50% off, and misses). The worst was four times too high, in a perfect layer that left its fragments no free site, and 3 more layers gave no value. The 10 chances that a precursor reacts at a collision were 4.2 decades off, too high in 8, which misses, and is no better than guessing one value for all (rev-vdW-DF2 was 4.0 decades off, too high in 8, and misses). About half of those references are our estimates from the dose that saturates a face, whereas the calculation is for its best site. The 12 chances that H₂ or CH₄ reacts at a collision with a metal were 1.6 decades off, too high in 12, which passes (rev-vdW-DF2 was 1.0 decades off, too high in 10, and passes). The 43 full layers' densities were 27% off, which misses. On metals the outcome was right for 42 of 43 molecules that react on heating, and 18 of 27 that leave whole, which misses. Another 5 of its slowest cases hadn't ended. No rate was checked for a precursor of Mo, Ru or Hf, on a native oxide, or for any precursor on a layer. These are calculated steps on ideal slabs, and no forecast of whether or where a film grows, even where the methods agree. A rule that we built on such steps called 22 of 50 published cases of selective deposition rightly (44%), where always saying “no selectivity” gets 25."], "members": [{"member": "4H-SiC(0001), with one H on each top Si atom", "note": "In r²SCAN+rVV10 the bound molecule closes the slab's gap, so part of an electron has probably moved between them, and the binding may depend more than usual on the cell and the functional.", "r²SCAN+rVV10": -0.4, "rev-vdW-DF2": -0.39, "optB88-vdW": -0.54, "HSE06-D3(BJ)": -0.65}, {"member": "4H-SiC(0001), with one OH on each top Si atom", "note": "In r²SCAN+rVV10 the bound molecule closes the slab's gap, so part of an electron has probably moved between them, and the binding may depend more than usual on the cell and the functional.", "r²SCAN+rVV10": -0.58, "rev-vdW-DF2": -0.48, "HSE06-D3(BJ)": -0.64}, {"member": "AlN(0001), with NH₂ on three in four of the top Al atoms and NH₃ on the rest", "note": "In r²SCAN+rVV10 both the bound molecule and the face have gained spin, so an electron has probably moved between them, and the binding includes that. The bound molecule is an ion, with a Bader charge of -0.5 e and no bond to the face.", "rev-vdW-DF2": -0.75, "optB88-vdW": -1.0, "HSE06-D3(BJ)": -0.74}, {"member": "Cu₂O(100) with 5.6 bridging OH per nm² (a model of copper's native oxide)", "note": "In r²SCAN+rVV10 both the bound molecule and the face have gained spin, so an electron has probably moved between them, and the binding includes that.", "r²SCAN+rVV10": -2.82, "rev-vdW-DF2": -2.07, "optB88-vdW": -2.34, "HSE06-D3(BJ)": -2.78}, {"member": "Ge(100)-(2×1), with one H on each dimer atom", "note": "In r²SCAN+rVV10 both the bound molecule and the face have gained spin, so an electron has probably moved between them, and the binding includes that. D3's coefficients for Mo switch near these structures, by a step of about 0.10 eV for each such atom, so HSE06-D3(BJ)'s values are less sure. Our H-terminated Ge(100) is taken to keep all its H, but a dimer's loss of H₂ costs only 1.3 eV on average in r²SCAN+rVV10. So a hot face has some bare dimers, whose reactions are left out, and can outweigh those that are given.", "r²SCAN+rVV10": -0.98, "optB88-vdW": -1.13, "HSE06-D3(BJ)": -1.19}, {"member": "Mo(110), with half a layer of O in threefold hollows (2×1)", "note": "The bound molecule has a bond far longer than in the gas (Mo–Cl, by 27%), so it's only loosely called whole. The search for poses also met a reacted state (MoOCl₄ → MoOCl₂* + Cl* + Cl*) at about -4.5 eV in r²SCAN+rVV10, below the bound molecule and every product on the surface that is given. No path to it is given, so the molecule may be held more firmly than these values and rates suggest.", "r²SCAN+rVV10": -3.36, "rev-vdW-DF2": -2.53, "optB88-vdW": -2.67}, {"member": "Ru(0001), with a full layer of H in fcc hollows", "note": "The bound molecule is an ion, with a Bader charge of -0.5 e and no bond to the face. Its periodic images repel it, so a lone one would bind more strongly. A ligand's leaving with one of the face's H wasn't among the sorts that were searched, and its top might be lower.", "r²SCAN+rVV10": -1.02, "rev-vdW-DF2": -0.78, "optB88-vdW": -0.98}, {"member": "Ru(0001), with a quarter layer of O in hcp hollows (2×2)", "r²SCAN+rVV10": -3.51, "rev-vdW-DF2": -2.95, "optB88-vdW": -2.97}, {"member": "Si(100)-(2×1), with one Cl on each dimer atom", "note": "No result was reached for scission of its Mo–Cl bond, which might be fast.", "r²SCAN+rVV10": -0.46, "rev-vdW-DF2": -0.4, "optB88-vdW": -0.58}, {"member": "Si(100)-(2×1), with one H on each dimer atom", "note": "In r²SCAN+rVV10 both the bound molecule and the face have gained spin, so an electron has probably moved between them, and the binding includes that. D3's coefficients for Mo switch near these structures, by a step of about 0.09 eV for each such atom, so HSE06-D3(BJ)'s values are less sure. Our H-terminated Si(100) is taken to keep all its H, but a dimer's loss of H₂ costs only 2.2 eV on average in r²SCAN+rVV10. So a hot face has some bare dimers, whose reactions are left out, and can outweigh those that are given.", "r²SCAN+rVV10": -0.75, "rev-vdW-DF2": -0.74}, {"member": "Si(100)-(2×1), with one NH₂ and one H on each dimer, and every NH₂ on the same side of the row", "note": "In r²SCAN+rVV10 the bound molecule closes the slab's gap, so part of an electron has probably moved between them, and the binding may depend more than usual on the cell and the functional. D3's coefficients for Mo switch near these structures, by a step of about 0.09 eV for each such atom, so HSE06-D3(BJ)'s values are less sure.", "r²SCAN+rVV10": -1.51, "rev-vdW-DF2": -1.32, "optB88-vdW": -1.51, "HSE06-D3(BJ)": -1.72}, {"member": "Si(100)-(2×1), with one OH and one H on each dimer, and every OH on the same side of the row", "note": "In r²SCAN+rVV10 the bound molecule closes the slab's gap, so part of an electron has probably moved between them, and the binding may depend more than usual on the cell and the functional. One of its paths starts from a minimum at about -2.6 eV in r²SCAN+rVV10, which lies below the bound molecule but wasn't counted as whole. A molecule that settles there is held more firmly, and may face higher barriers, than is given.", "r²SCAN+rVV10": -1.31, "rev-vdW-DF2": -1.13, "optB88-vdW": -1.32, "HSE06-D3(BJ)": -1.4}, {"member": "Si(110), with one H on each top Si atom", "note": "In r²SCAN+rVV10 both the bound molecule and the face have gained spin, so an electron has probably moved between them, and the binding includes that. D3's coefficients for Mo switch near these structures, by a step of about 0.09 eV for each such atom, so HSE06-D3(BJ)'s values are less sure.", "r²SCAN+rVV10": -0.63, "rev-vdW-DF2": -0.62, "optB88-vdW": -0.78, "HSE06-D3(BJ)": -0.72}, {"member": "Si₀.₅Ge₀.₅(100), with OH on each dimer's Si and H on its Ge, on alternate sides of the row", "note": "In r²SCAN+rVV10 the bound molecule closes the slab's gap, so part of an electron has probably moved between them, and the binding may depend more than usual on the cell and the functional.", "r²SCAN+rVV10": -1.79, "rev-vdW-DF2": -1.57, "optB88-vdW": -1.81, "HSE06-D3(BJ)": -1.96}, {"member": "Si₀.₅Ge₀.₅(100)-(2×1), with one H on each dimer atom", "note": "In r²SCAN+rVV10 both the bound molecule and the face have gained spin, so an electron has probably moved between them, and the binding includes that. D3's coefficients for Mo switch near these structures, by a step of about 0.09 eV for each such atom, so HSE06-D3(BJ)'s values are less sure. Our H-terminated SiGe(100) is taken to keep all its H, but a dimer's loss of H₂ costs only 1.7 eV on average in r²SCAN+rVV10. So a hot face has some bare dimers, whose reactions are left out, and can outweigh those that are given.", "rev-vdW-DF2": -0.84, "optB88-vdW": -1.04}, {"member": "TiN(111), with a full layer of F in the places of the next N", "note": "The face has rearranged under the bound molecule, in that 3 of its Ti–N and 1 of its Ti–F bonds parted. The binding includes that, and no barrier to it was searched for.", "r²SCAN+rVV10": -1.31, "rev-vdW-DF2": -0.52, "optB88-vdW": -0.9}, {"member": "TiN(111), with a full layer of NH in the places of the next N", "note": "The bound molecule is an ion, with a Bader charge of -0.8 e and no bond to the face. Its periodic images repel it, so a lone one would bind more strongly.", "r²SCAN+rVV10": -2.89, "rev-vdW-DF2": -2.34, "optB88-vdW": -2.58}, {"member": "TiN(111), with a full layer of O in the places of the next N, and H on one O in three", "note": "The bound molecule is an ion, with a Bader charge of -0.7 e and no bond to the face. Its periodic images repel it, so a lone one would bind more strongly. Our oxidised TiN ends in a closed, ordered layer, in which each O is bonded to three Ti, with no terminal OH or open Ti. In r²SCAN+rVV10 at 250 °C, eight inhibitors reacted 3 to 26 decades more slowly on it than on our amorphous TiO₂, so a real, disordered oxide on TiN may be far more reactive.", "r²SCAN+rVV10": -2.25, "rev-vdW-DF2": -1.77, "optB88-vdW": -2.0}, {"member": "W(110), with half a layer of O in threefold hollows (2×1)", "note": "The bound molecule has a bond far longer than in the gas (Mo–Cl, by 22%), so it's only loosely called whole.", "r²SCAN+rVV10": -3.34, "rev-vdW-DF2": -2.47, "optB88-vdW": -2.61}, {"member": "a disordered RuO₂ layer on Ru(0001), with 3.8 OH per nm² (a model of ruthenium's native oxide)", "note": "The face has rearranged under the bound molecule, in that 1 of its Ru–O bonds parted. The binding includes that, and no barrier to it was searched for.", "r²SCAN+rVV10": -2.56, "rev-vdW-DF2": -1.9, "optB88-vdW": -2.04}, {"member": "amorphous Al₂O₃ with 7.2 F per nm²", "note": "The face has rearranged under the bound molecule, in that 1 of its Al–F bonds parted. The binding includes that, and no barrier to it was searched for. D3's coefficients for Mo switch near these structures, by a step of about 0.08 eV for each such atom, so HSE06-D3(BJ)'s values are less sure.", "r²SCAN+rVV10": -1.26, "rev-vdW-DF2": -1.08, "optB88-vdW": -1.29, "HSE06-D3(BJ)": -1.35, "ωB97M-V": -1.32}, {"member": "amorphous Al₂O₃ with 7.2 OH per nm²", "note": "One of the face's protons moved to, or well towards, another atom under the bound molecule. The binding includes that, and no barrier to it was searched for.", "r²SCAN+rVV10": -1.62, "rev-vdW-DF2": -1.32, "optB88-vdW": -1.55, "HSE06-D3(BJ)": -1.74}, {"member": "amorphous HfO₂ with 6.7 F per nm²", "r²SCAN+rVV10": -1.67, "rev-vdW-DF2": -1.29, "optB88-vdW": -1.55, "HSE06-D3(BJ)": -1.79}, {"member": "amorphous HfO₂ with 6.7 OH per nm²", "note": "The face has rearranged under the bound molecule, in that 1 of its Hf–O and 1 of its O–H bonds parted. The binding includes that, and no barrier to it was searched for. D3's coefficients for Mo switch near these structures, by a step of about 0.08 eV for each such atom, so HSE06-D3(BJ)'s values are less sure.", "r²SCAN+rVV10": -2.16, "rev-vdW-DF2": -1.77, "optB88-vdW": -1.97, "HSE06-D3(BJ)": -2.26, "ωB97M-V": -2.19}, {"member": "amorphous MoO₃ with 4.1 OH per nm² (a model of molybdenum's native oxide)", "note": "D3's coefficients for Mo switch near these structures, by a step of about 0.18 eV for each such atom, so HSE06-D3(BJ)'s values are less sure.", "r²SCAN+rVV10": -0.95, "rev-vdW-DF2": -0.78, "optB88-vdW": -0.98, "HSE06-D3(BJ)": -0.98}, {"member": "amorphous SiO₂ with 4.1 F per nm²", "r²SCAN+rVV10": -0.7, "rev-vdW-DF2": -0.55, "optB88-vdW": -0.86, "ωB97M-V": -0.77}, {"member": "amorphous SiO₂ with 4.1 OH per nm²", "r²SCAN+rVV10": -0.96, "rev-vdW-DF2": -0.78, "optB88-vdW": -0.95, "HSE06-D3(BJ)": -0.97, "ωB97M-V": -0.99}, {"member": "amorphous SiO₂ with 4.1 Si–CH₃ per nm²", "note": "D3's coefficients for Mo switch near these structures, by a step of about 0.11 eV for each such atom, so HSE06-D3(BJ)'s values are less sure.", "r²SCAN+rVV10": -0.59, "rev-vdW-DF2": -0.51, "optB88-vdW": -0.82, "HSE06-D3(BJ)": -0.83, "ωB97M-V": -0.67}, {"member": "amorphous Si₂N₂O with 1.7 NH₂, 3.4 OH and 3.4 NH per nm²", "r²SCAN+rVV10": -1.14, "rev-vdW-DF2": -0.97, "optB88-vdW": -1.21, "HSE06-D3(BJ)": -1.25}, {"member": "amorphous TiO₂ with 4.1 OH per nm²", "note": "D3's coefficients for Mo switch near these structures, by a step of about 0.08 eV for each such atom, so HSE06-D3(BJ)'s values are less sure.", "r²SCAN+rVV10": -1.25, "rev-vdW-DF2": -0.98, "optB88-vdW": -1.18, "HSE06-D3(BJ)": -1.35, "ωB97M-V": -1.28}, {"member": "amorphous WO₃ with 4.1 OH per nm² (a model of tungsten's native oxide)", "note": "D3's coefficients for W switch near these structures, by a step of about 0.13 eV for each such atom, so HSE06-D3(BJ)'s values are less sure.", "r²SCAN+rVV10": -0.98, "rev-vdW-DF2": -0.79, "optB88-vdW": -1.02, "HSE06-D3(BJ)": -1.12, "ωB97M-V": -1.04}, {"member": "bare C54-TiSi₂(001)", "note": "The search for poses also met a reacted state (MoOCl₄ → MoCl₂* + O* + Cl* + Cl*) at about -7.6 eV in r²SCAN+rVV10, below the bound molecule and every product on the surface that is given. No path to it is given, so the molecule may be held more firmly than these values and rates suggest.", "r²SCAN+rVV10": -6.88, "rev-vdW-DF2": -6.35, "optB88-vdW": -6.39}, {"member": "bare CoSi₂(111), ending in a Si–Co–Si trilayer", "note": "The bound molecule has a bond far longer than in the gas (Mo–Cl, by 22%), so it's only loosely called whole. The search for poses also met a reacted state (MoOCl₄ → MoOCl₂* + Cl* + Cl*) at about -4.3 eV in r²SCAN+rVV10, below the bound molecule and every product on the surface that is given. No path to it is given, so the molecule may be held more firmly than these values and rates suggest.", "r²SCAN+rVV10": -3.3, "rev-vdW-DF2": -2.3, "optB88-vdW": -2.24}, {"member": "bare Cu(100)", "r²SCAN+rVV10": -3.66, "rev-vdW-DF2": -2.81, "optB88-vdW": -2.9}, {"member": "bare Cu(111)", "r²SCAN+rVV10": -3.01, "rev-vdW-DF2": -2.18, "optB88-vdW": -2.25}, {"member": "bare Ir(111)", "note": "The bound molecule has a bond far longer than in the gas (Mo–Cl, by 23%), so it's only loosely called whole. The search for poses also met a reacted state (MoOCl₄ → MoOCl₃* + Cl*) at about -3.8 eV in r²SCAN+rVV10, below the bound molecule and every product on the surface that is given. No path to it is given, so the molecule may be held more firmly than these values and rates suggest.", "r²SCAN+rVV10": -3.45, "rev-vdW-DF2": -2.78, "optB88-vdW": -2.71}, {"member": "bare Mo(110)", "note": "No bound state of the whole molecule was found. The search for poses also met a reacted state (MoOCl₄ → MoOCl* + Cl* + Cl* + Cl*) at about -8.4 eV in r²SCAN+rVV10, below the bound molecule and every product on the surface that is given. No path to it is given, so the molecule may be held more firmly than these values and rates suggest."}, {"member": "bare NiAl(110)", "r²SCAN+rVV10": -3.22, "rev-vdW-DF2": -2.77, "optB88-vdW": -2.94}, {"member": "bare NiSi(010), in the setting Pnma, whose b is the shortest axis", "r²SCAN+rVV10": -4.64, "rev-vdW-DF2": -3.64, "optB88-vdW": -3.72}, {"member": "bare Pt(111)", "r²SCAN+rVV10": -2.57, "rev-vdW-DF2": -1.79, "optB88-vdW": -1.81}, {"member": "bare Rh(111)", "note": "The search for poses also met a reacted state (MoOCl₄ → MoOCl₂* + Cl* + Cl*) at about -4.8 eV in r²SCAN+rVV10, below the bound molecule and every product on the surface that is given. No path to it is given, so the molecule may be held more firmly than these values and rates suggest.", "r²SCAN+rVV10": -4.07, "rev-vdW-DF2": -3.27, "optB88-vdW": -3.22}, {"member": "bare Ru(0001)", "note": "No bound state of the whole molecule was found. The search for poses also met a reacted state (MoOCl₄ → MoOCl* + Cl* + Cl* + Cl*) at about -6.3 eV in r²SCAN+rVV10, below the bound molecule and every product on the surface that is given. No path to it is given, so the molecule may be held more firmly than these values and rates suggest."}, {"member": "bare Ru(10-10)", "note": "The bound molecule has a bond far longer than in the gas (Mo–O, by 21%), so it's only loosely called whole.", "r²SCAN+rVV10": -6.32, "rev-vdW-DF2": -5.85, "optB88-vdW": -5.72}, {"member": "bare Ta(110)", "note": "No bound state of the whole molecule was found. The search for poses also met a reacted state (MoOCl₄ → MoCl* + O* + Cl* + Cl* + Cl*) at about -10.6 eV in r²SCAN+rVV10, below the bound molecule and every product on the surface that is given. No path to it is given, so the molecule may be held more firmly than these values and rates suggest."}, {"member": "bare TiC(100)", "r²SCAN+rVV10": -3.86, "rev-vdW-DF2": -3.53, "optB88-vdW": -3.67}, {"member": "bare TiN(100)", "note": "The bound molecule has a bond far longer than in the gas (Mo–O, by 22%), so it's only loosely called whole.", "r²SCAN+rVV10": -6.12, "rev-vdW-DF2": -5.04, "optB88-vdW": -5.32}, {"member": "bare W(110)", "note": "No bound state of the whole molecule was found."}, {"member": "bare WC(0001), ending in W", "r²SCAN+rVV10": -3.82, "rev-vdW-DF2": -3.64, "optB88-vdW": -3.63}, {"member": "bare amorphous Al₂O₃", "note": "The bound molecule has a bond far longer than in the gas (Mo–Cl, by 20%), so it's only loosely called whole.", "r²SCAN+rVV10": -2.37, "rev-vdW-DF2": -2.05, "optB88-vdW": -2.25, "HSE06-D3(BJ)": -2.47, "ωB97M-V": -2.41}, {"member": "bare amorphous HfO₂", "note": "The bound molecule has a bond far longer than in the gas (Mo–Cl, by 24%), so it's only loosely called whole. D3's coefficients for Mo switch near these structures, by a step of about 0.10 eV for each such atom, so HSE06-D3(BJ)'s values are less sure.", "r²SCAN+rVV10": -2.93, "rev-vdW-DF2": -2.39, "optB88-vdW": -2.6, "HSE06-D3(BJ)": -3.02, "ωB97M-V": -2.96}, {"member": "bare cubic TaN(100), distorted", "note": "The bound molecule has a bond far longer than in the gas (Mo–O, by 22%), so it's only loosely called whole. Our TaN(100) has only three planes, which may be too few. ", "r²SCAN+rVV10": -7.72, "rev-vdW-DF2": -6.73, "optB88-vdW": -6.91}, {"member": "chlorinated monoclinic HfO₂(-111), with 2.3 terminal Cl and 6.9 bridging Cl per nm²", "r²SCAN+rVV10": -0.62, "rev-vdW-DF2": -0.52, "optB88-vdW": -0.71, "HSE06-D3(BJ)": -0.84, "ωB97M-V": -0.71}, {"member": "dried amorphous SiO₂, with strained, exposed Si and 1.4 free OH per nm²", "note": "D3's coefficients for Mo switch near these structures, by a step of about 0.08 eV for each such atom, so HSE06-D3(BJ)'s values are less sure.", "rev-vdW-DF2": -0.71}, {"member": "hydroxylated hexagonal La₂O₃(0001), with 10.0 OH per nm²", "note": "One of the face's protons moved to, or well towards, another atom under the bound molecule. The binding includes that, and no barrier to it was searched for. The bound molecule has a bond far longer than in the gas (Mo–Cl, by 24%), so it's only loosely called whole. D3's coefficients for Mo switch near these structures, by a step of about 0.09 eV for each such atom, so HSE06-D3(BJ)'s values are less sure.", "r²SCAN+rVV10": -3.4, "rev-vdW-DF2": -3.0, "optB88-vdW": -3.18, "HSE06-D3(BJ)": -3.79, "ωB97M-V": -3.51}, {"member": "hydroxylated monoclinic HfO₂(-111), with 2.3 terminal OH and 2.3 bridging OH per nm²", "note": "One of the face's protons moved to, or well towards, another atom under the bound molecule. The binding includes that, and no barrier to it was searched for. The bound molecule has a bond far longer than in the gas (Mo–Cl, by 20%), so it's only loosely called whole. D3's coefficients for Mo switch near these structures, by a step of about 0.11 eV for each such atom, so HSE06-D3(BJ)'s values are less sure.", "r²SCAN+rVV10": -2.6, "rev-vdW-DF2": -2.17, "optB88-vdW": -2.39, "HSE06-D3(BJ)": -2.85, "ωB97M-V": -2.73}, {"member": "hydroxylated monoclinic ZrO₂(-111), with 4.5 bridging OH per nm²", "note": "The face has rearranged under the bound molecule, in that 1 of its Zr–O bonds parted. The binding includes that, and no barrier to it was searched for.", "r²SCAN+rVV10": -2.44, "rev-vdW-DF2": -2.02, "optB88-vdW": -2.21, "HSE06-D3(BJ)": -2.78, "ωB97M-V": -2.67}, {"member": "hydroxylated rutile SnO₂(110), with 4.7 terminal OH and 4.7 bridging OH per nm²", "note": "One of the face's protons moved to, or well towards, another atom under the bound molecule. The binding includes that, and no barrier to it was searched for. The search for poses also met a reacted state (MoOCl₄ → MoOCl₃* + Cl*) at about -1.4 eV in r²SCAN+rVV10, below the bound molecule and every product on the surface that is given. No path to it is given, so the molecule may be held more firmly than these values and rates suggest.", "r²SCAN+rVV10": -1.26, "rev-vdW-DF2": -0.91, "optB88-vdW": -1.13, "HSE06-D3(BJ)": -1.49}, {"member": "hydroxylated wurtzite ZnO(0001), with 5.6 bridging OH per nm²", "note": "The face has rearranged under the bound molecule, in that 5 of its Zn–O and 1 of its O–H bonds parted. The binding includes that, and no barrier to it was searched for. The search for poses also met a reacted state (MoOCl₄ → MoOCl₃* + Cl*) at about -4.1 eV in r²SCAN+rVV10, below the bound molecule and every product on the surface that is given. No path to it is given, so the molecule may be held more firmly than these values and rates suggest.", "r²SCAN+rVV10": -3.56, "rev-vdW-DF2": -3.16, "optB88-vdW": -3.34, "HSE06-D3(BJ)": -3.84, "ωB97M-V": -3.49}, {"member": "methylated amorphous SiO₂ (a model of SiOCH), with 2.8 Si–CH₃ and 1.4 OH per nm²", "r²SCAN+rVV10": -0.8, "rev-vdW-DF2": -0.66, "HSE06-D3(BJ)": -0.9, "ωB97M-V": -0.86}, {"member": "wurtzite CoO(0001) with 5.7 bridging OH per nm² (a model of cobalt's native oxide)", "note": "The face has rearranged under the bound molecule, in that 5 of its Co–O and 1 of its O–H bonds parted. The binding includes that, and no barrier to it was searched for. The bound molecule has a bond far longer than in the gas (Mo–Cl, by 25%), so it's only loosely called whole. On the cobalt oxide, rev-vdW-DF2 and optB88-vdW nearly close the slab's gap (to 0.1 and 0.2 eV, against 0.9 in r²SCAN+rVV10 and 2.6 in HSE06-D3(BJ)), so their values there deserve less trust. For two layers' loss by heat they put the products 0.4 to 1.1 eV (18 to 36%) below r²SCAN+rVV10's, where HSE06-D3(BJ) put them 0.3 eV above.", "r²SCAN+rVV10": -3.5, "rev-vdW-DF2": -3.2, "optB88-vdW": -3.38, "HSE06-D3(BJ)": -3.6}, {"member": "α-cristobalite SiO₂(101) with 4.9 Cl per nm²", "note": "D3's coefficients for Mo switch near these structures, by a step of about 0.08 eV for each such atom, so HSE06-D3(BJ)'s values are less sure.", "r²SCAN+rVV10": -0.49, "rev-vdW-DF2": -0.4, "optB88-vdW": -0.6, "HSE06-D3(BJ)": -0.6, "ωB97M-V": -0.54}, {"member": "α-cristobalite SiO₂(101) with 4.9 NH₂ per nm²", "r²SCAN+rVV10": -1.28, "rev-vdW-DF2": -1.08, "optB88-vdW": -1.32}, {"member": "α-cristobalite SiO₂(101) with 4.9 OCH₃ per nm²", "note": "D3's coefficients for Mo switch near these structures, by a step of about 0.10 eV for each such atom, so HSE06-D3(BJ)'s values are less sure.", "r²SCAN+rVV10": -0.73, "rev-vdW-DF2": -0.5, "optB88-vdW": -0.78, "HSE06-D3(BJ)": -0.75, "ωB97M-V": -0.81}, {"member": "α-cristobalite SiO₂(101) with 4.9 Si–H per nm²", "note": "D3's coefficients for Mo switch near these structures, by a step of about 0.08 eV for each such atom, so HSE06-D3(BJ)'s values are less sure.", "r²SCAN+rVV10": -0.51, "rev-vdW-DF2": -0.43, "optB88-vdW": -0.63, "ωB97M-V": -0.55}, {"member": "α-cristobalite SiO₂(101) with 4.9 single silanols per nm²", "r²SCAN+rVV10": -0.94, "rev-vdW-DF2": -0.76, "optB88-vdW": -0.99, "HSE06-D3(BJ)": -1.0, "ωB97M-V": -0.97}, {"member": "θ-TaN(0001), with a full layer of NH in the places of the next N", "note": "The bound molecule is an ion, with a Bader charge of -0.8 e and no bond to the face. Its periodic images repel it, so a lone one would bind more strongly.", "r²SCAN+rVV10": -2.55, "rev-vdW-DF2": -1.9, "optB88-vdW": -2.11}]}, {"quantity": "the energy of the fastest reaction's top, from the reactants, in eV", "methods_and_checks": ["Plane-wave PAW DFT on slabs in the DFT code. Learned potentials proposed the structures, r²SCAN+rVV10 converged them, and any other method is a single point on those. Energies have no zero-point terms. The fastest of the searched reactions is taken for each member, by transition-state theory at 250 °C and 10 Pa, so its sort can change along the series. No rate can exceed the gas's collisions with a site. A star marks what is bound to the surface, and an amorphous face is one small patch, whose sites may not be typical. A product can fall back until its by-product leaves, or until a further step uses it up, which is assumed to take a second. An H atom that splits off an arriving molecule on a metal is assumed not to return. This method's transition states missed our check against measurements: r²SCAN+rVV10 put 18 of 19, mostly of small molecules on silicon and metals, lower against the gas than experiments do, and was off by 0.38 eV on average (76% of their mean size, or 3.7 decades in a rate at 250 °C), and rev-vdW-DF2 by 0.30 eV (59%). A second check judged r²SCAN+rVV10's mean errors by pass marks that we fixed beforehand. Its measurements are mostly of small molecules, and its desorptions mostly of weakly bound ones, near 200 K. The 55 free-energy barriers to desorption from metals were 22% off, mostly too high, which passes, but is no better than guessing one value for all (rev-vdW-DF2 was 30% off, mostly too low, and misses). Without Au and Ag r²SCAN+rVV10's error is 32%, which would miss. The 31 on bare oxides and graphite were 18% off, which passes (rev-vdW-DF2 was 29% off, and misses). The 20 prefactors of desorption were 1.5 decades off, mostly too high, which only just passes, but is no better than guessing one value for all. The 16 free-energy barriers to a first reaction on metals were 26% off, mostly too low, which misses (rev-vdW-DF2 was 26% off, mostly too low, and misses). The 14 free-energy barriers to a layer's decomposition on metals were 51% off, mostly too high, which misses, and is no better than guessing one value for all (rev-vdW-DF2 was 50% off, and misses). The worst was four times too high, in a perfect layer that left its fragments no free site, and 3 more layers gave no value. The 10 chances that a precursor reacts at a collision were 4.2 decades off, too high in 8, which misses, and is no better than guessing one value for all (rev-vdW-DF2 was 4.0 decades off, too high in 8, and misses). About half of those references are our estimates from the dose that saturates a face, whereas the calculation is for its best site. The 12 chances that H₂ or CH₄ reacts at a collision with a metal were 1.6 decades off, too high in 12, which passes (rev-vdW-DF2 was 1.0 decades off, too high in 10, and passes). The 43 full layers' densities were 27% off, which misses. On metals the outcome was right for 42 of 43 molecules that react on heating, and 18 of 27 that leave whole, which misses. Another 5 of its slowest cases hadn't ended. No rate was checked for a precursor of Mo, Ru or Hf, on a native oxide, or for any precursor on a layer. These are calculated steps on ideal slabs, and no forecast of whether or where a film grows, even where the methods agree. A rule that we built on such steps called 22 of 50 published cases of selective deposition rightly (44%), where always saying “no selectivity” gets 25."], "members": [{"member": "4H-SiC(0001), with one H on each top Si atom", "note": "Si–H* + MoOCl₄ → Si–(MoOCl₄·H)*. In r²SCAN+rVV10 the bound molecule closes the slab's gap, so part of an electron has probably moved between them, and the binding may depend more than usual on the cell and the functional.", "r²SCAN+rVV10": 1.22, "rev-vdW-DF2": 1.16, "optB88-vdW": 1.06}, {"member": "4H-SiC(0001), with one OH on each top Si atom", "note": "O–H* + MoOCl₄ → O–MoOCl₃* + HCl. A stretch of its way has no located saddle, and a higher one may lie there. In r²SCAN+rVV10 the bound molecule closes the slab's gap, so part of an electron has probably moved between them, and the binding may depend more than usual on the cell and the functional.", "r²SCAN+rVV10": 0.58, "rev-vdW-DF2": 0.71, "optB88-vdW": 0.49, "HSE06-D3(BJ)": 0.54}, {"member": "AlN(0001), with NH₂ on three in four of the top Al atoms and NH₃ on the rest", "note": "N–H* + MoOCl₄ → N–MoOCl₃* + HCl. At its path's end the HCl has given its proton to another atom, so its desorption energy includes its forming again. In r²SCAN+rVV10 both the bound molecule and the face have gained spin, so an electron has probably moved between them, and the binding includes that. The bound molecule is an ion, with a Bader charge of -0.5 e and no bond to the face.", "r²SCAN+rVV10": -0.09, "rev-vdW-DF2": 0.03, "optB88-vdW": -0.12, "HSE06-D3(BJ)": -0.05}, {"member": "Cu₂O(100) with 5.6 bridging OH per nm² (a model of copper's native oxide)", "note": "O–H* + MoOCl₄ → O–MoOCl₃* + HCl. The total spin changes on its way, and that crossing wasn't calculated. In r²SCAN+rVV10 its products lie 0.25 eV above that top, which can matter more to its rate. In r²SCAN+rVV10 both the bound molecule and the face have gained spin, so an electron has probably moved between them, and the binding includes that.", "r²SCAN+rVV10": -2.22, "rev-vdW-DF2": -1.45, "optB88-vdW": -1.68, "HSE06-D3(BJ)": -2.06}, {"member": "Ge(100)-(2×1), with one H on each dimer atom", "note": "Ge–H* + MoOCl₄ → Ge–Cl* + MoHOCl₃. In r²SCAN+rVV10 both the bound molecule and the face have gained spin, so an electron has probably moved between them, and the binding includes that. D3's coefficients for Mo switch near these structures, by a step of about 0.10 eV for each such atom, so HSE06-D3(BJ)'s values are less sure. Our H-terminated Ge(100) is taken to keep all its H, but a dimer's loss of H₂ costs only 1.3 eV on average in r²SCAN+rVV10. So a hot face has some bare dimers, whose reactions are left out, and can outweigh those that are given.", "r²SCAN+rVV10": -0.09, "rev-vdW-DF2": -0.14, "optB88-vdW": -0.32, "HSE06-D3(BJ)": -0.28}, {"member": "Mo(110), with half a layer of O in threefold hollows (2×1)", "note": "MoOCl₄ → MoOCl₃* + Cl*. Another proposed path, which might be lower, came to nothing in DFT. The bound molecule has a bond far longer than in the gas (Mo–Cl, by 27%), so it's only loosely called whole. The search for poses also met a reacted state (MoOCl₄ → MoOCl₂* + Cl* + Cl*) at about -4.5 eV in r²SCAN+rVV10, below the bound molecule and every product on the surface that is given. No path to it is given, so the molecule may be held more firmly than these values and rates suggest.", "r²SCAN+rVV10": -3.28, "rev-vdW-DF2": -2.51, "optB88-vdW": -2.64}, {"member": "Ru(0001), with a full layer of H in fcc hollows", "note": "MoOCl₄ → MoOCl₃* + Cl*. Its saddle is very loose, or another motion's. Its product is a neutral MoOCl₃ with no bond to the face, which could desorb. That wasn't calculated, so its rate isn't that of anything's staying, and leaves out any escape before that product falls back. The bound molecule is an ion, with a Bader charge of -0.5 e and no bond to the face. Its periodic images repel it, so a lone one would bind more strongly. A ligand's leaving with one of the face's H wasn't among the sorts that were searched, and its top might be lower.", "r²SCAN+rVV10": -0.46, "rev-vdW-DF2": -0.05, "optB88-vdW": -0.12}, {"member": "Ru(0001), with a quarter layer of O in hcp hollows (2×2)", "note": "MoOCl₄ → MoOCl₃* + Cl*. A path with no barrier was found."}, {"member": "Si(100)-(2×1), with one Cl on each dimer atom", "note": "MoOCl₄ → MoOCl₄, which only trades Cl with the face, and is left with no bond to it. One of its bonds parts where no saddle was located, so its saddle is that of another stage. Its product is a neutral MoOCl₄ with no bond to the face, which could desorb. That wasn't calculated, so its rate isn't that of anything's staying, and leaves out any escape before that product falls back. No result was reached for scission of its Mo–Cl bond, which might be fast.", "rev-vdW-DF2": 0.54, "optB88-vdW": 0.38, "HSE06-D3(BJ)": 0.53}, {"member": "Si(100)-(2×1), with one H on each dimer atom", "note": "Si–H* + MoOCl₄ → Si–Cl* + MoHOCl₃. Another reaction is quicker, but mostly turns back (Si–H* + MoOCl₄ → Si–(MoOCl₄·H)*). In r²SCAN+rVV10 both the bound molecule and the face have gained spin, so an electron has probably moved between them, and the binding includes that. D3's coefficients for Mo switch near these structures, by a step of about 0.09 eV for each such atom, so HSE06-D3(BJ)'s values are less sure. Our H-terminated Si(100) is taken to keep all its H, but a dimer's loss of H₂ costs only 2.2 eV on average in r²SCAN+rVV10. So a hot face has some bare dimers, whose reactions are left out, and can outweigh those that are given.", "r²SCAN+rVV10": 0.11, "rev-vdW-DF2": 0.08, "optB88-vdW": -0.04, "HSE06-D3(BJ)": -0.12}, {"member": "Si(100)-(2×1), with one NH₂ and one H on each dimer, and every NH₂ on the same side of the row", "note": "MoOCl₄ → MoCl₄* + O*. In r²SCAN+rVV10 the bound molecule closes the slab's gap, so part of an electron has probably moved between them, and the binding may depend more than usual on the cell and the functional. D3's coefficients for Mo switch near these structures, by a step of about 0.09 eV for each such atom, so HSE06-D3(BJ)'s values are less sure.", "r²SCAN+rVV10": -0.57, "rev-vdW-DF2": -0.36, "optB88-vdW": -0.57, "HSE06-D3(BJ)": -0.84}, {"member": "Si(100)-(2×1), with one OH and one H on each dimer, and every OH on the same side of the row", "note": "O–H* + MoOCl₄ → O–MoOCl₃* + HCl. The total spin changes on its way, and that crossing wasn't calculated. In r²SCAN+rVV10 the bound molecule closes the slab's gap, so part of an electron has probably moved between them, and the binding may depend more than usual on the cell and the functional. One of its paths starts from a minimum at about -2.6 eV in r²SCAN+rVV10, which lies below the bound molecule but wasn't counted as whole. A molecule that settles there is held more firmly, and may face higher barriers, than is given.", "r²SCAN+rVV10": -2.25, "rev-vdW-DF2": -1.58, "optB88-vdW": -1.85, "HSE06-D3(BJ)": -2.71}, {"member": "Si(110), with one H on each top Si atom", "note": "Si–H* + MoOCl₄ → Si–MoOCl₃* + HCl. Another proposed path, which might be lower, came to nothing in DFT. The total spin changes on its way, and that crossing wasn't calculated. Another reaction is quicker, but mostly turns back (Si–H* + MoOCl₄ → Si–(MoOCl₄·H)*). In r²SCAN+rVV10 both the bound molecule and the face have gained spin, so an electron has probably moved between them, and the binding includes that. D3's coefficients for Mo switch near these structures, by a step of about 0.09 eV for each such atom, so HSE06-D3(BJ)'s values are less sure.", "r²SCAN+rVV10": 0.7, "rev-vdW-DF2": 0.86, "optB88-vdW": 0.72, "HSE06-D3(BJ)": 0.15}, {"member": "Si₀.₅Ge₀.₅(100), with OH on each dimer's Si and H on its Ge, on alternate sides of the row", "note": "O–H* + MoOCl₄ → O–MoOCl₃* + HCl. In r²SCAN+rVV10 the bound molecule closes the slab's gap, so part of an electron has probably moved between them, and the binding may depend more than usual on the cell and the functional.", "rev-vdW-DF2": -0.86, "optB88-vdW": -1.08, "HSE06-D3(BJ)": -1.17}, {"member": "Si₀.₅Ge₀.₅(100)-(2×1), with one H on each dimer atom", "note": "MoOCl₄ → MoCl₄* + O*. A stretch of its way has no located saddle, and a higher one may lie there. In its product's settled form a further bond (Mo–O) is 44% longer than in the gas, and so has all but parted. In r²SCAN+rVV10 both the bound molecule and the face have gained spin, so an electron has probably moved between them, and the binding includes that. D3's coefficients for Mo switch near these structures, by a step of about 0.09 eV for each such atom, so HSE06-D3(BJ)'s values are less sure. Our H-terminated SiGe(100) is taken to keep all its H, but a dimer's loss of H₂ costs only 1.7 eV on average in r²SCAN+rVV10. So a hot face has some bare dimers, whose reactions are left out, and can outweigh those that are given.", "r²SCAN+rVV10": 0.02, "rev-vdW-DF2": 0.19, "optB88-vdW": 0.0, "HSE06-D3(BJ)": -0.2}, {"member": "TiN(111), with a full layer of F in the places of the next N", "note": "MoOCl₄ → MoCl₄* + O*, in which further bonds part too. Its saddle is very loose, or another motion's. Bonds other than its own changed too, and the energies include that. The face has rearranged under the bound molecule, in that 3 of its Ti–N and 1 of its Ti–F bonds parted. The binding includes that, and no barrier to it was searched for.", "r²SCAN+rVV10": -1.05, "rev-vdW-DF2": -0.12, "optB88-vdW": -0.55}, {"member": "TiN(111), with a full layer of NH in the places of the next N", "note": "N–H* + MoOCl₄ → N–MoOCl₃* + HCl. Its saddle is very loose, or another motion's. Another reaction is quicker, but mostly turns back (N–H* + MoOCl₄ → N–MoCl₄(OH)*). The bound molecule is an ion, with a Bader charge of -0.8 e and no bond to the face. Its periodic images repel it, so a lone one would bind more strongly.", "r²SCAN+rVV10": -0.55, "rev-vdW-DF2": -0.18, "optB88-vdW": -0.42}, {"member": "TiN(111), with a full layer of O in the places of the next N, and H on one O in three", "note": "O–H* + MoOCl₄ → O–MoOCl₃* + HCl. Another proposed path, which might be lower, came to nothing in DFT. In r²SCAN+rVV10 its products lie 0.23 eV above that top, which can matter more to its rate. The bound molecule is an ion, with a Bader charge of -0.7 e and no bond to the face. Its periodic images repel it, so a lone one would bind more strongly. Our oxidised TiN ends in a closed, ordered layer, in which each O is bonded to three Ti, with no terminal OH or open Ti. In r²SCAN+rVV10 at 250 °C, eight inhibitors reacted 3 to 26 decades more slowly on it than on our amorphous TiO₂, so a real, disordered oxide on TiN may be far more reactive.", "rev-vdW-DF2": -0.9, "optB88-vdW": -1.16}, {"member": "a disordered RuO₂ layer on Ru(0001), with 3.8 OH per nm² (a model of ruthenium's native oxide)", "note": "O–H* + MoOCl₄ → O–MoOCl₃* + HCl. The face has rearranged under the bound molecule, in that 1 of its Ru–O bonds parted. The binding includes that, and no barrier to it was searched for.", "r²SCAN+rVV10": -1.7, "rev-vdW-DF2": -1.15}, {"member": "amorphous Al₂O₃ with 7.2 F per nm²", "note": "F* + MoOCl₄ → Cl* + MoOFCl₃. In r²SCAN+rVV10 its products lie 0.40 eV above that top, which can matter more to its rate. Another reaction is quicker, but mostly turns back (MoOCl₄ → MoOCl₃* + Cl*). The face has rearranged under the bound molecule, in that 1 of its Al–F bonds parted. The binding includes that, and no barrier to it was searched for. D3's coefficients for Mo switch near these structures, by a step of about 0.08 eV for each such atom, so HSE06-D3(BJ)'s values are less sure.", "r²SCAN+rVV10": -0.31, "rev-vdW-DF2": -0.01, "optB88-vdW": -0.29, "HSE06-D3(BJ)": -0.36}, {"member": "amorphous Al₂O₃ with 7.2 OH per nm²", "note": "O–H* + MoOCl₄ → O–MoOCl₃* + HCl. One of the face's protons moved to, or well towards, another atom under the bound molecule. The binding includes that, and no barrier to it was searched for.", "r²SCAN+rVV10": -1.27, "rev-vdW-DF2": -0.99, "optB88-vdW": -1.2, "HSE06-D3(BJ)": -1.38}, {"member": "amorphous HfO₂ with 6.7 F per nm²", "note": "MoOCl₄ → MoOCl₃* + Cl*, with one of the face's O pulled off it and onto the Mo in the product's settled form. Its top has no imaginary vibration among the atoms that were moved, so it's very flat, or needs more of the face to move.", "r²SCAN+rVV10": -0.72, "rev-vdW-DF2": -0.34, "optB88-vdW": -0.62, "HSE06-D3(BJ)": -0.8}, {"member": "amorphous HfO₂ with 6.7 OH per nm²", "note": "MoOCl₄ → MoOCl₃* + Cl*. Its path starts from a form in which a proton has moved. The one way there that DFT traced has a saddle above the rest of its path, at about -0.41 eV in r²SCAN+rVV10. The bound molecule lies behind that too, so it counts in the rate from the gas, but not in the barrier from there. Another way might be lower. The face has rearranged under the bound molecule, in that 1 of its Hf–O and 1 of its O–H bonds parted. The binding includes that, and no barrier to it was searched for. D3's coefficients for Mo switch near these structures, by a step of about 0.08 eV for each such atom, so HSE06-D3(BJ)'s values are less sure.", "r²SCAN+rVV10": -1.75, "rev-vdW-DF2": -1.41, "optB88-vdW": -1.58, "HSE06-D3(BJ)": -2.03, "ωB97M-V": -1.79}, {"member": "amorphous MoO₃ with 4.1 OH per nm² (a model of molybdenum's native oxide)", "note": "MoOCl₄ → MoOCl₃* + Cl*. Its top is no saddle, but a structure on the way that stands in for one, so it's rough. D3's coefficients for Mo switch near these structures, by a step of about 0.18 eV for each such atom, so HSE06-D3(BJ)'s values are less sure.", "r²SCAN+rVV10": -0.31, "rev-vdW-DF2": -0.2, "optB88-vdW": -0.32, "HSE06-D3(BJ)": -0.19, "ωB97M-V": -0.17}, {"member": "amorphous SiO₂ with 4.1 F per nm²", "note": "F* + MoOCl₄ → Cl* + MoOFCl₃. A stretch of its way has no located saddle, and a higher one may lie there.", "r²SCAN+rVV10": 0.58, "rev-vdW-DF2": 0.66, "optB88-vdW": 0.5, "HSE06-D3(BJ)": 0.58}, {"member": "amorphous SiO₂ with 4.1 OH per nm²", "note": "O–H* + MoOCl₄ → O–MoOCl₃* + HCl. Its top is that of an earlier step, on the one way that DFT traced back from its path's start, and another way might be lower. In r²SCAN+rVV10 its products lie 0.32 eV above that top, which can matter more to its rate.", "r²SCAN+rVV10": -0.3, "rev-vdW-DF2": -0.2, "optB88-vdW": -0.33, "HSE06-D3(BJ)": -0.34, "ωB97M-V": -0.31}, {"member": "amorphous SiO₂ with 4.1 Si–CH₃ per nm²", "note": "MoOCl₄ → MoOCl₃* + Cl*, opening one of the face's Si–O bonds. A stretch of its way has no located saddle, and a higher one may lie there. D3's coefficients for Mo switch near these structures, by a step of about 0.11 eV for each such atom, so HSE06-D3(BJ)'s values are less sure.", "r²SCAN+rVV10": 0.75, "rev-vdW-DF2": 0.79, "optB88-vdW": 0.59, "HSE06-D3(BJ)": 0.66, "ωB97M-V": 0.64}, {"member": "amorphous Si₂N₂O with 1.7 NH₂, 3.4 OH and 3.4 NH per nm²", "note": "O–H* + MoOCl₄ → O–MoOCl₃* + HCl. At its path's end the HCl has given its proton to another atom, so its desorption energy includes its forming again. In r²SCAN+rVV10 its products lie 0.24 eV above that top, which can matter more to its rate.", "r²SCAN+rVV10": -0.71, "rev-vdW-DF2": -0.6, "optB88-vdW": -0.79, "HSE06-D3(BJ)": -0.76}, {"member": "amorphous TiO₂ with 4.1 OH per nm²", "note": "O–H* + MoOCl₄ → O–MoOCl₃* + HCl. D3's coefficients for Mo switch near these structures, by a step of about 0.08 eV for each such atom, so HSE06-D3(BJ)'s values are less sure.", "rev-vdW-DF2": -0.45, "optB88-vdW": -0.6, "HSE06-D3(BJ)": -0.7, "ωB97M-V": -0.51}, {"member": "amorphous WO₃ with 4.1 OH per nm² (a model of tungsten's native oxide)", "note": "O–H* + MoOCl₄ → O–MoOCl₃* + HCl. Another proposed path, which might be lower, came to nothing in DFT. Its saddle is very loose, or another motion's. D3's coefficients for W switch near these structures, by a step of about 0.13 eV for each such atom, so HSE06-D3(BJ)'s values are less sure.", "r²SCAN+rVV10": -0.1, "rev-vdW-DF2": -0.06, "HSE06-D3(BJ)": -0.33, "ωB97M-V": -0.08}, {"member": "bare C54-TiSi₂(001)", "note": "MoOCl₄ → MoOCl₂* + Cl* + Cl*, in which further bonds part too. A path with no barrier was found. Bonds other than its own changed too, and the energies include that. The search for poses also met a reacted state (MoOCl₄ → MoCl₂* + O* + Cl* + Cl*) at about -7.6 eV in r²SCAN+rVV10, below the bound molecule and every product on the surface that is given. No path to it is given, so the molecule may be held more firmly than these values and rates suggest."}, {"member": "bare CoSi₂(111), ending in a Si–Co–Si trilayer", "note": "MoOCl₄ → MoOCl₃* + Cl*. Another proposed path, which might be lower, came to nothing in DFT. The bound molecule has a bond far longer than in the gas (Mo–Cl, by 22%), so it's only loosely called whole. The search for poses also met a reacted state (MoOCl₄ → MoOCl₂* + Cl* + Cl*) at about -4.3 eV in r²SCAN+rVV10, below the bound molecule and every product on the surface that is given. No path to it is given, so the molecule may be held more firmly than these values and rates suggest.", "r²SCAN+rVV10": -3.13, "rev-vdW-DF2": -2.22, "optB88-vdW": -2.23}, {"member": "bare Cu(100)", "note": "MoOCl₄ → MoOCl₃* + Cl*. A path with no barrier was found."}, {"member": "bare Cu(111)", "note": "MoOCl₄ → MoOCl₃* + Cl*.", "r²SCAN+rVV10": -2.75, "rev-vdW-DF2": -1.84, "optB88-vdW": -1.9}, {"member": "bare Ir(111)", "note": "MoOCl₄ → MoOCl₃* + Cl*. The bound molecule has a bond far longer than in the gas (Mo–Cl, by 23%), so it's only loosely called whole. The search for poses also met a reacted state (MoOCl₄ → MoOCl₃* + Cl*) at about -3.8 eV in r²SCAN+rVV10, below the bound molecule and every product on the surface that is given. No path to it is given, so the molecule may be held more firmly than these values and rates suggest.", "r²SCAN+rVV10": -3.28, "rev-vdW-DF2": -2.6, "optB88-vdW": -2.56}, {"member": "bare Mo(110)", "note": "MoOCl₄ → MoOCl₃* + Cl*. A path with no barrier was found. The search for poses also met a reacted state (MoOCl₄ → MoOCl* + Cl* + Cl* + Cl*) at about -8.4 eV in r²SCAN+rVV10, below the bound molecule and every product on the surface that is given. No path to it is given, so the molecule may be held more firmly than these values and rates suggest."}, {"member": "bare NiAl(110)", "note": "MoOCl₄ → MoCl₄* + O*. One of its bonds parts where no saddle was located, so its saddle is that of another stage.", "r²SCAN+rVV10": -2.97, "rev-vdW-DF2": -2.29, "optB88-vdW": -2.51}, {"member": "bare NiSi(010), in the setting Pnma, whose b is the shortest axis", "note": "MoOCl₄ → MoOCl₃* + Cl*.", "r²SCAN+rVV10": -4.28, "rev-vdW-DF2": -3.59, "optB88-vdW": -3.64}, {"member": "bare Pt(111)", "note": "MoOCl₄ → MoOCl₃* + Cl*. A path with no barrier was found."}, {"member": "bare Rh(111)", "note": "MoOCl₄ → MoOCl₃* + Cl*. A path with no barrier was found. The search for poses also met a reacted state (MoOCl₄ → MoOCl₂* + Cl* + Cl*) at about -4.8 eV in r²SCAN+rVV10, below the bound molecule and every product on the surface that is given. No path to it is given, so the molecule may be held more firmly than these values and rates suggest."}, {"member": "bare Ru(0001)", "note": "MoOCl₄ → MoOCl₃* + Cl*. A path with no barrier was found. The search for poses also met a reacted state (MoOCl₄ → MoOCl* + Cl* + Cl* + Cl*) at about -6.3 eV in r²SCAN+rVV10, below the bound molecule and every product on the surface that is given. No path to it is given, so the molecule may be held more firmly than these values and rates suggest."}, {"member": "bare Ru(10-10)", "note": "MoOCl₄ → MoOCl₃* + Cl*. The bound molecule has a bond far longer than in the gas (Mo–O, by 21%), so it's only loosely called whole.", "r²SCAN+rVV10": -6.15, "rev-vdW-DF2": -5.68, "optB88-vdW": -5.58}, {"member": "bare Ta(110)", "note": "MoOCl₄ → MoOCl₃* + Cl*. A path with no barrier was found. In its product's settled form a further bond (Mo–O) is 32% longer than in the gas, and so has all but parted. The search for poses also met a reacted state (MoOCl₄ → MoCl* + O* + Cl* + Cl* + Cl*) at about -10.6 eV in r²SCAN+rVV10, below the bound molecule and every product on the surface that is given. No path to it is given, so the molecule may be held more firmly than these values and rates suggest."}, {"member": "bare TiC(100)", "note": "MoOCl₄ → MoOCl₃* + Cl*.", "r²SCAN+rVV10": -3.2, "rev-vdW-DF2": -2.91, "optB88-vdW": -3.06}, {"member": "bare TiN(100)", "note": "MoOCl₄ → MoOCl₃* + Cl*. The bound molecule has a bond far longer than in the gas (Mo–O, by 22%), so it's only loosely called whole.", "r²SCAN+rVV10": -5.46, "rev-vdW-DF2": -4.47, "optB88-vdW": -4.76}, {"member": "bare W(110)", "note": "MoOCl₄ → MoOCl₃* + Cl*. A path with no barrier was found."}, {"member": "bare WC(0001), ending in W", "note": "MoOCl₄ → MoOCl₃* + Cl*. A path with no barrier was found."}, {"member": "bare amorphous Al₂O₃", "note": "MoOCl₄ → MoOCl₃* + Cl*. The bound molecule has a bond far longer than in the gas (Mo–Cl, by 20%), so it's only loosely called whole.", "r²SCAN+rVV10": -1.41, "rev-vdW-DF2": -1.24, "optB88-vdW": -1.43, "HSE06-D3(BJ)": -1.3}, {"member": "bare amorphous HfO₂", "note": "MoOCl₄ → MoOCl₃* + Cl*. A path with no barrier was found. The bound molecule has a bond far longer than in the gas (Mo–Cl, by 24%), so it's only loosely called whole. D3's coefficients for Mo switch near these structures, by a step of about 0.10 eV for each such atom, so HSE06-D3(BJ)'s values are less sure."}, {"member": "bare cubic TaN(100), distorted", "note": "MoOCl₄ → MoOCl₃* + Cl*. The bound molecule has a bond far longer than in the gas (Mo–O, by 22%), so it's only loosely called whole. Our TaN(100) has only three planes, which may be too few. ", "r²SCAN+rVV10": -7.3, "rev-vdW-DF2": -6.31, "optB88-vdW": -6.54}, {"member": "chlorinated monoclinic HfO₂(-111), with 2.3 terminal Cl and 6.9 bridging Cl per nm²", "note": "Cl* + MoOCl₄ → MoOCl₅*, bound by one of its O in the place of that Cl.", "r²SCAN+rVV10": 0.28, "rev-vdW-DF2": 0.37, "optB88-vdW": 0.18, "HSE06-D3(BJ)": 0.08, "ωB97M-V": 0.34}, {"member": "dried amorphous SiO₂, with strained, exposed Si and 1.4 free OH per nm²", "note": "MoOCl₄ → MoOCl₃* + Cl*. A path with no barrier was found. Its path starts from a shallow minimum 0.24 eV above the bound molecule in r²SCAN+rVV10, so a molecule that has settled needs at least that much. D3's coefficients for Mo switch near these structures, by a step of about 0.08 eV for each such atom, so HSE06-D3(BJ)'s values are less sure."}, {"member": "hydroxylated monoclinic ZrO₂(-111), with 4.5 bridging OH per nm²", "note": "O–H* + MoOCl₄ → O–MoOCl₃* + HCl. The face has rearranged under the bound molecule, in that 1 of its Zr–O bonds parted. The binding includes that, and no barrier to it was searched for.", "r²SCAN+rVV10": -2.01, "rev-vdW-DF2": -1.6, "optB88-vdW": -1.78, "HSE06-D3(BJ)": -2.31, "ωB97M-V": -2.04}, {"member": "methylated amorphous SiO₂ (a model of SiOCH), with 2.8 Si–CH₃ and 1.4 OH per nm²", "note": "O–H* + MoOCl₄ → O–MoOCl₃* + HCl.", "r²SCAN+rVV10": -0.11, "rev-vdW-DF2": 0.0, "optB88-vdW": -0.18, "HSE06-D3(BJ)": -0.16, "ωB97M-V": -0.03}, {"member": "wurtzite CoO(0001) with 5.7 bridging OH per nm² (a model of cobalt's native oxide)", "note": "MoOCl₄ → MoOCl₃* + Cl*. The total spin changes on its way, and that crossing wasn't calculated. The face has rearranged under the bound molecule, in that 5 of its Co–O and 1 of its O–H bonds parted. The binding includes that, and no barrier to it was searched for. The bound molecule has a bond far longer than in the gas (Mo–Cl, by 25%), so it's only loosely called whole. On the cobalt oxide, rev-vdW-DF2 and optB88-vdW nearly close the slab's gap (to 0.1 and 0.2 eV, against 0.9 in r²SCAN+rVV10 and 2.6 in HSE06-D3(BJ)), so their values there deserve less trust. For two layers' loss by heat they put the products 0.4 to 1.1 eV (18 to 36%) below r²SCAN+rVV10's, where HSE06-D3(BJ) put them 0.3 eV above.", "r²SCAN+rVV10": -3.13, "rev-vdW-DF2": -2.54, "optB88-vdW": -2.74, "HSE06-D3(BJ)": -2.52}, {"member": "α-cristobalite SiO₂(101) with 4.9 Cl per nm²", "note": "MoOCl₄ → MoOCl₄(Cl)*, with what it took from the face in brackets. D3's coefficients for Mo switch near these structures, by a step of about 0.08 eV for each such atom, so HSE06-D3(BJ)'s values are less sure.", "optB88-vdW": 0.75, "HSE06-D3(BJ)": 0.91, "ωB97M-V": 1.15}, {"member": "α-cristobalite SiO₂(101) with 4.9 NH₂ per nm²", "note": "N–H* + MoOCl₄ → N–MoOCl₃* + HCl. At its path's end the HCl has given its proton to another atom, so its desorption energy includes its forming again.", "r²SCAN+rVV10": -0.5, "rev-vdW-DF2": -0.38, "optB88-vdW": -0.57, "HSE06-D3(BJ)": -0.63}, {"member": "α-cristobalite SiO₂(101) with 4.9 OCH₃ per nm²", "note": "OMe* + MoOCl₄ → Cl* + MoOCl₃(OMe). Another reaction is quicker, but mostly turns back (OMe* + MoOCl₄ → MoOCl₄(OMe)*, bound by one of its O in the place of that OMe). D3's coefficients for Mo switch near these structures, by a step of about 0.10 eV for each such atom, so HSE06-D3(BJ)'s values are less sure.", "r²SCAN+rVV10": 0.64, "rev-vdW-DF2": 0.75, "HSE06-D3(BJ)": 0.65, "ωB97M-V": 0.68}, {"member": "α-cristobalite SiO₂(101) with 4.9 Si–H per nm²", "note": "Si–H* + MoOCl₄ → Si–Cl* + MoHOCl₃. D3's coefficients for Mo switch near these structures, by a step of about 0.08 eV for each such atom, so HSE06-D3(BJ)'s values are less sure.", "r²SCAN+rVV10": 0.61, "optB88-vdW": 0.54, "HSE06-D3(BJ)": 0.44, "ωB97M-V": 0.61}, {"member": "α-cristobalite SiO₂(101) with 4.9 single silanols per nm²", "note": "O–H* + MoOCl₄ → O–MoOCl₃* + HCl. Another proposed path, which might be lower, came to nothing in DFT. Another reaction is quicker, but mostly turns back (O–H* + MoOCl₄ → O–MoCl₄(OH)*).", "r²SCAN+rVV10": -0.15, "rev-vdW-DF2": -0.02, "optB88-vdW": -0.21, "HSE06-D3(BJ)": -0.19, "ωB97M-V": -0.05}, {"member": "θ-TaN(0001), with a full layer of NH in the places of the next N", "note": "N–H* + MoOCl₄ → N–MoOCl₃* + HCl. Another reaction is quicker, but mostly turns back (N–H* + MoOCl₄ → N–MoCl₄(OH)*). The bound molecule is an ion, with a Bader charge of -0.8 e and no bond to the face. Its periodic images repel it, so a lone one would bind more strongly.", "r²SCAN+rVV10": -0.01, "rev-vdW-DF2": 0.26, "optB88-vdW": 0.15}]}, {"quantity": "the fastest reaction's barrier from the bound molecule, in eV"}, {"quantity": "the fastest reaction's effective free-energy barrier G at 250 °C and 10 Pa, in eV, such that its rate for a site is (kT/h) exp(−G/kT)"}]}